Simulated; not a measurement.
{"formula": "NaBO2", "space_group": "R-3c", "property": "relaxed structure and ground state", "method": {"name": "PBE0", "program": "dft", "in_general": "The crystal is relaxed with density functional theory in a plane-wave PAW code, using PBE0, a hybrid functional with a quarter of exact exchange, with spin. DFT starts from a learned potential's guess (PET-MAD or PET-OMat) where that lies near the starting structure, and from the starting structure too where the guess goes far. A few collinear magnetic orders are tried wherever a moment survives, and the relaxation keeps the starting symmetry unless such an order lowers it. All this is at 0 K, for perfectly ordered crystals, without zero-point energy, spin–orbit coupling, a Hubbard U or long-range dispersion forces. Here r²SCAN relaxes each crystal first and searches its magnetic orders. PBE0 then relaxes it again on a coarser k-mesh, and its energy is corrected to the usual mesh by the change that r²SCAN shows between the two. In HSE06, where we tested it, that leaves an error of about 2 meV per atom in an insulator, and up to 20 in a metal. Where both functionals give a crystal no moments and a gap of over 0.15 eV, and r²SCAN shows that the coarser mesh displaces its structure, that is corrected in the same way."}, "values": {"volume_Å3_per_atom": 11.01, "density_g_per_cm3": 2.48, "formation_energy_eV_per_atom": -2.34, "band_gap_eV": 6.67, "least_direct_gap_eV": 6.67, "magnetic_order": "none"}, "structure": {"cell": {"a": 11.883, "c": 6.484}, "sites": [["Na", "18e", 0.4367, 0, 0.25], ["B", "18e", 0.1207, 0, 0.25], ["O", "18e", 0.2305, 0, 0.25], ["O", "18e", 0.884, 0, 0.25]], "relaxed_in": "PBE0", "starting_structure": "a calculated one from the Materials Project", "before_relaxation": {"space_group": "R-3c", "cell": {"a": 11.839, "c": 6.311}, "sites": [["Na", "18e", 0.4368, 0, 0.25], ["B", "18e", 0.1218, 0, 0.25], ["O", "18e", 0.2323, 0, 0.25], ["O", "18e", 0.8832, 0, 0.25]]}}, "notes_on_the_results": {"notes": ["Relaxed NaBO₂: space group R-3c, 24 atoms in the primitive cell, 11.01 Å³ per atom, 2.48 g/cm³", "Neighbours: Na has 7 O (1 at 2.45, 4 at 2.48 and 2 at 2.61 Å). B has 3 O (1 at 1.30 and 2 at 1.41 Å). O1 has 1 B at 1.30 Å and 5 Na (1 at 2.45, 2 at 2.48 and 2 at 2.61 Å). O2 has 2 B at 1.41 Å (124° apart) and 2 Na at 2.48 Å. The shortest Na–B distance is 2.85 Å and Na–Na 3.03 Å.", "Formation energy: −2.340 eV per atom, from bcc Na (space group Im-3m), α-rhombohedral B (space group R-3m) and O₂ molecules.", "Magnetism: no moments.", "r²SCAN had relaxed the crystal to 10.74 Å³ per atom.", "Band gap (PBE0): 6.67 eV, direct, at Γ. On this structure r²SCAN's gap is 4.79 eV, and direct."]}, "run_times": {"this_calculation": ["The learned potential PET-MAD, first guess at the structure, which DFT may not use (24 atoms): 12 s on 4 vCPUs (Intel Xeon).", "r²SCAN single point, 4 runs (24 atoms): from 5 s (3×3×3 k-mesh) to 33 s (175 k-points) on 4 vCPUs, summing to 64 s.", "r²SCAN relaxation (24 atoms, 54 k-points, 5 steps): 8 s on 4 vCPUs (AMD EPYC 9R45).", "PBE0 relaxation (24 atoms, 3×3×3 k-mesh, 7 steps): 35 s on 16 vCPUs (AMD EPYC).", "r²SCAN single point with band energies (24 atoms, 32 k-points, bands at 48 k-points): 4 s on 16 vCPUs (AMD EPYC).", "r²SCAN single point with band energies (24 atoms, 32 k-points, bands at 3 k-points): 5 s on 4 vCPUs (AMD EPYC).", "PBE0 single point (24 atoms, 3×3×3 k-mesh): 9 s on 16 vCPUs (AMD EPYC).", "Together these used 19 vCPU-minutes."]}}